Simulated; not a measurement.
{"formula": "K2PtI2Br4", "space_group": "I4/mmm", "property": "effective masses", "method": {"name": "r²SCAN+rVV10 without spin–orbit coupling or phonons, as the bare bands' conductivity masses, averaged over each edge's carriers at 300 K", "program": "The DFT code and BoltzTraP2 26.3.1", "known_error": "In our tests against HSE06 with spin–orbit coupling, r²SCAN's mean masses were 8% off for the electrons of 12 semiconductors and 13% off for the holes of nine, which were mostly too light."}, "notes": ["A carrier's mass is the harmonic mean over directions.", "The distance to the next band is the least at one k-point, among the states within 0.1 eV of the edge.", "Spin–orbit coupling on its heavy atoms can change the masses markedly.", "Spin–orbit coupling splits a degenerate valence top, and can make the holes' density-of-states mass lighter.", "Coordinates of k are in the reciprocal axes of the conventional cell.", "The remaining notes are on the crystal's structure and ground state.", "With spin–orbit coupling a gap in r²SCAN+rVV10 is usually too narrow, so it needn't be nearer the real one than the gap without."], "caution": "The crystal's structure or ground state is in some doubt; see the notes after the results.", "structure": {"cell": {"a": 7.4, "c": 10.718}, "sites": [["K", "4d", 0, 0.5, 0.25], ["Pt", "2a", 0, 0, 0], ["I", "4e", 0, 0, 0.249], ["Br", "8h", 0.2373, 0.2373, 0]], "relaxed_in": "r²SCAN+rVV10", "starting_structure": "a calculated one from the Alexandria database"}, "values": {"electron_mass_mₑ": 0.41, "electron_masses_by_direction_mₑ": {"in the ab plane": 0.47, "along c": 0.32}, "electron_density_of_states_mass_mₑ": 0.5, "effective_density_of_conduction_states_at_300_K_per_cm3": 8.9e+18, "conduction_bottom_at": "zone-boundary point k = (0, 0, 1)", "distance_to_the_next_conduction_band_eV": 1.17, "hole_mass_mₑ": 1.0, "hole_masses_by_direction_mₑ": {"in the ab plane": 1.6, "along c": 0.59}, "hole_density_of_states_mass_mₑ": 3.0, "effective_density_of_valence_states_at_300_K_per_cm3": 1.3e+20, "valence_top_at": "Γ", "distance_to_the_next_valence_band_eV": 0.0}, "ground_state": {"method": "r²SCAN+rVV10", "program": "dft", "energy_above_hull_meV_per_atom": 21, "magnetic_order": "none"}, "notes_on_the_results": {"notes": ["Two bands meet at the valence top, to within 5 meV.", "The remaining notes are on the crystal's structure and ground state.", "In our tests on compounds of Rh, Ir, Pd, Pt or Au with oxygen or a halogen, so narrow a gap in r²SCAN+rVV10 was typically 45 to 65% narrower than HSE06's, which may itself be too wide."]}, "run_times": {"this_property": ["r²SCAN+rVV10 single point with band energies, 2 runs (9 atoms, 75 k-points): 21 s (bands at 27 k-points) and 23 s (bands at 33 k-points) on 4 vCPUs (Intel Xeon).", "r²SCAN+rVV10 single point with band energies, 4 runs (9 atoms, 75 k-points): from 15 s (bands at 320 k-points) to 19 s (bands at 245 k-points) on 16 vCPUs, summing to 66 s.", "BoltzTraP2, band interpolation and Boltzmann transport (9 atoms, 5 bands, 424 irreducible k-points): 14 s on 4 vCPUs (AMD EPYC).", "Together these used 21 vCPU-minutes."]}}